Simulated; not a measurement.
{"formula": "Ba2ScO3F", "space_group": "I4mm", "property": "point defect", "of": {"defect": "F on O's site", "site": ["O", "2a", 0, 0, 0.4764]}, "method": {"name": "HSE06 supercell at one k-point, with the atoms held where r²SCAN left them after a search in PBEsol, and corrected for its size", "program": "VASP 6.6.1, with our DFT code for the band gap and the permittivities, and pydefect 0.10.1 for the correction"}, "notes": ["The remaining notes are on the crystal's structure and ground state.", "The gap in r²SCAN is typically 20 to 30% too narrow, by our tests."], "caution": "Some of these results are doubtful; see the notes after them.", "values": {"host_band_gap_eV": 5.04, "stable_charges": [1, -1], "transition_levels": [{"charges": "+1/-1", "above_valence_band_eV": 4.59, "below_conduction_band_eV": 0.44}]}, "structure": {"cell": {"a": 4.148, "c": 13.523}, "sites": [["Ba", "2a", 0, 0, 0], ["Ba", "2a", 0, 0, 0.275], ["Sc", "2a", 0, 0, 0.6258], ["O", "2a", 0, 0, 0.4764], ["O", "4b", 0, 0.5, 0.1447], ["F", "2a", 0, 0, 0.8036]], "relaxed_in": "r²SCAN", "starting_structure": "a calculated one from the Materials Project"}, "ground_state": {"method": "r²SCAN", "program": "our DFT code", "energy_above_hull_meV_per_atom": 0, "magnetic_order": "none"}, "notes_on_the_results": {"notes": ["Charges from +1 to −1 were calculated, in a supercell of 63 atoms whose images lie 11.1 Å apart. There, at one mean-value k-point, away from Γ, VASP relaxed ten defect structures with PBEsol, and then, with r²SCAN, the best at each charge that the defect held. A relaxation stops, often at its first step in the second functional, once it is predicted to gain under 4 meV more in the first or 8 meV in the second, and that gain is counted. One that runs out of steps may have up to 50 meV left. The size correction (after Kumagai and Oba) uses a static permittivity of 12 to 21 by axis. Of two sites it is on the one that is lowest at a charge of +1, by 0.12 eV in PBEsol. Its other charges were started only there, and on another site its levels may differ.", "VASP then ran HSE06 on four of the defect's structures and on the perfect cell, with the atoms held. Those are the states that were stable in r²SCAN or might become so, and the hybrid hasn't tested any other charge. The valence-band top is the perfect cell's highest level, moved by r²SCAN's step from its k-point to the true top, and the gap of 5.0 eV is HSE06's by our DFT code.", "As the Fermi level rises through the gap, the defect's charge goes from +1 to −1. (+1/−1) lies 4.59 eV above the valence-band top and 0.44 eV below the conduction-band bottom. It takes more than one electron at once (negative U), and there the charge 0 lies 0.28 eV higher.", "Counting from the valence-band top, the study from r²SCAN's energies, in the same gap, has (+1/−1) at 4.60 eV.", "At a charge of +1, it has 1 Sc at 2.19 Å and 5 Ba at 2.78 to 3.00 Å, where O had 1 Sc at 2.02 Å and 5 Ba at 2.72 to 2.95 Å. At a charge of −1, it has 4 Ba at 2.54 to 2.58 Å, 2 F at 2.66 Å and 1 O at 2.78 Å, where O had 1 Sc at 2.02 Å and 1 Ba at 2.72 Å (of which 1 Sc is now 3.94 Å away), and lies 2.4 Å off the site.", "At a charge of −1 it has moved so far that it is really an interstitial beside a vacancy. Only the nearest neighbours are listed, so longer bonds may be left out.", "HSE06 often makes so wide a gap too narrow, by a few tenths of an eV or, in the widest, by over 2 eV, so levels may lie further from one edge or both than is given, and one just inside the true gap may be missed.", "Another form of this crystal is 4 meV per atom lower, so this one may be unstable to a distortion that this supercell can't hold."], "on_the_method": {"known_error": "This sort of defect wasn't checked systematically, but donors' levels deeper than 0.1 eV were 0.3 eV from measured ones on average, and anion vacancies' 0.5 eV."}}, "run_times": {"this_property": ["Our DFT code, r²SCAN single point (7 atoms, 72 k-points): 5 s on 4 vCPUs (Intel Xeon).", "Our DFT code, HSE06 single point with band energies (7 atoms, 75 k-points, bands at 2 k-points): 17 s on 16 vCPUs (Intel Xeon).", "Our DFT code, r²SCAN single point with band energies (7 atoms, 147 k-points, bands at 4 k-points): 5 s on 4 vCPUs (Intel Xeon).", "Our DFT code, r²SCAN DFPT Γ-point phonons, permittivity and Born charges with their ground state (7 atoms, 72 k-points, further k-points of its own for the field's response): 31 s on 4 vCPUs (AMD EPYC).", "pydefect, finite-size charge corrections, 14 runs: 1 to 3 s each on 4 vCPUs, summing to 31 s.", "Its runs, timed or not, include those on the perfect crystal, and the semilocal search for the defect's structures."]}}